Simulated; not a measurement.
{"film": "amorphous In–Ga–Zn oxide (In:Ga:Zn = 3:1:1)", "defect": "one H in an oxygen vacancy", "series": "Single H atoms in oxygen vacancies in amorphous In–Ga–Zn oxide (In:Ga:Zn = 3:1:1), from site to site", "method": "Plane-wave PAW DFT in our DFT code, at the one k-point (¼, ¼, ¼) and at the film's own fixed lattice. r²SCAN found the structures, with the middle of a smooth cutoff at 330 eV in the searches and then at 540 eV. HSE06, DD-PBE0 and HISS are single points at those structures, at 510 eV. DD-PBE0 has 1/ε∞ = 0.26 of exact exchange, by the film's calculated ε∞, and HISS is a double range-separated hybrid. An even number of electrons was relaxed without spin, and then tested for a lower magnetic state in r²SCAN, but in the hybrids only at saddles with a narrow gap. \"HSE06, relaxed\" is no single point, but has each structure converged again in HSE06. At each charge DFT relaxed starting structures about the site, and for a full shell that stayed there a learned potential proposed more. The lowest form at the site was taken, which needn't be the lowest in the cell. Where hops were searched, it then settled, step by step, into any lower minimum that it reaches with its electrons kept, either over less than 0.2 eV or, if that minimum is no hop away, by a way no higher than its lowest hop. Values are for the settled form unless they say otherwise. Only forms with the H on metal were searched, and a hydroxyl beside trapped electrons may lie lower. Further electrons count as the defect's if a metal within 4.2 Å of the H has a good share of them, so their trap may be a new bond beside it. Some starts at −1 moved metals or an O by 1 to 3 Å to make room for one, and how fast such a form arises is unknown. The learned potential followed up only the first round of those starts, and only where that gave a new or lower form. A formation energy has the Fermi level at the conduction edge, counts O from ½O₂ and H from ½H₂ at rest, and has Kumagai and Oba's correction for a charge's images. A level (q/q′) is the Fermi level at which those charges tie. Levels are counted from the same method's conduction edge in the perfect cell, with its atoms at rest, so a negative one is in the gap and a positive one in the band. That edge is at Γ, from a 2×2×2 mesh. Electrons that spread over more than a quarter of the atoms are the band's, and give no value. Atoms' shares and charges, lengths and harmonic wavenumbers are r²SCAN's. A free energy adds the ideal gas and three modes for each atom that comes or goes, and no other change in the film's vibrations or edges. To see whether the glass itself had relaxed, each full shell's form was undone, with any missing O put back in the best of up to 25 holes. A form one hop away wasn't, and may include such a gain. It's the end of one of the lowest few hops, and others may end lower. In, Ga and Zn count as bonded to O within 2.65, 2.35 and 2.5 Å, and to H within 2.45, 2.2 and 2.25. A bond to O is broken or made if it passes that by 0.15 Å on both sides. Coordinates are in Å from the O, the vacant site, the H or the middle of two H.", "film's_making": "The film is modelled by 8 cubic, periodic and stoichiometric cells of 168 atoms, with no surface and no hydrogen of their own. A learned potential cooled each from a melt, at 10 K/ps from 1,900 to 700 K, at no pressure. r²SCAN relaxed the cells to zero pressure, though a cube keeps a shear stress of about 1 GPa, and aged them: it put a vacancy (neutral, and +2) or a proton at each O, or a hydride beside each metal atom, relaxed, undid that and relaxed again, and kept any form that was over 0.04 eV lower with no O–O or metal–metal bond. A wider search can still find lower ones. A sputtered or ALD film isn't made so, and its structure may differ.", "known_errors": "At 34 sites r²SCAN's search was repeated with twice the effort and another seed. Of their 60 forms, 49 kept their energy within 0.05 eV. Seven came out lower, by up to 0.4 eV (about 30% of r²SCAN's gap), and four higher, by up to 0.75. Forms in five compositions were relaxed again in cells eight times as large, in r²SCAN at the lower cutoff and with no new search. Some bare vacancies then gave their electrons to the band, and fell by 0.4 to 1.5 eV (30% of r²SCAN's gap or more), so the small cell can hold forms that a film wouldn't. They were all three neutral ones whose filled level lay within 0.3 eV of the conduction edge, three of 13 from there to 0.7, and seven of nine at +1 within 0.6, but none of 13 deeper forms. With electrons kept at the defect, 39 levels moved by 0.05 eV (root mean square; 4% of that gap), and 81 formation energies by 0.06, but 20 others, in which more than five atoms move over 0.5 Å, by 0.18 (15%). At the same structures, 16 r²SCAN levels differed in VASP by 0.04 eV, and 40 formation energies by 0.07 (root mean squares; 3 and 5% of the gap). From each method's conduction edge, 29 levels lay on average 0.57 eV higher in r²SCAN than in the RPA with G₀W₀'s edge, and 0.40 higher in HSE06 (19 and 14% of G₀W₀'s gap). DD-PBE0's and HISS's differed from the RPA's by 2 and 5% of it (root mean squares), though their gaps are 17% wider. Those tests were made before starts that rearrange the film were added at −1. With about twice the starts, that form's energy then stayed within 0.05 eV at 11 of 16 sites, fell at two, by up to 0.7 eV (about half of r²SCAN's gap), and rose at three, by up to 0.5. In cells eight times as large, 20 forms with two electrons trapped beside one H were relaxed again too. Five of the nine whose filled level lay over r²SCAN's conduction edge or within 0.3 eV of it gave them to the band, but none of 11 deeper ones. With their electrons kept, their levels moved by 0.05 eV (root mean square; 3% of r²SCAN's gap). ", "lab_check": "We found no measured thermodynamic level or formation energy of this defect in an amorphous film, so those and their trends with composition are unchecked. In crystalline ZnO, r²SCAN makes H on an O site a shallow donor, as is observed. Five of hydrogen's harmonic wavenumbers in crystalline ZnO and In₂O₃ were 5.3% from measured ones in r²SCAN (root mean square, with the stretches' anharmonicity taken out), which just misses our bar of 5%. This defect's two were 8% low and 5% high. HSE06's gap of amorphous InGaZnO₄ is 21% under measured ones, and DD-PBE0's and HISS's are 8 to 9% over.", "cell": {"atoms": "In42 Ga14 Zn14 O98", "side_Å": 12.91, "film's_density_g/cm³": 6.27}, "site": "cell 7, site 113 (In2Ga), an O that was chosen at random, apart from its cell's others", "that_O_in_the_perfect_film": {"its_metals_(and_how_many_O_each_has)": "Ga at 1.83 Å (4 O), In at 2.07 Å (5 O), In at 2.20 Å (6 O)", "Bader_charge_e": -1.27, "electron's_potential_energy_over_the_mean_at_O_eV": 0.08, "atoms_within_3.5_Å_xyz": "O 0.00 0.00 0.00; Ga 0.99 -0.23 -1.52; In -1.06 1.73 -0.41; In 0.40 -0.73 2.04; O -0.39 1.31 2.34; O 0.47 1.57 -2.19; O 1.25 -2.57 -0.46; O 2.77 -0.08 -1.12; O -1.85 -2.16 -1.03; O 2.30 0.50 2.01; O -0.82 -2.47 1.75; O 0.49 -1.48 -2.85; O 0.19 3.34 0.27; In 1.35 2.41 1.93; O -2.92 1.70 0.40"}, "cell's_gap_eV": {"r²SCAN": 1.14, "HSE06": 2.19, "DD-PBE0": 2.97, "HISS": 3.07, "HSE06, relaxed": 2.24}, "calculated_static_permittivity_in_the_correction": 13.9, "charges": [{"charge": "+1", "starting_structures": "28", "hydrogen_is": "H on metal", "hydrogen": [{"nearest_O_Å": 2.558, "its_metals": "Ga at 1.66 Å (4 O), In at 1.99 Å (4 O)", "Bader_charge_e": -0.44}], "from_the_chosen_site_Å": 0.38, "film's_change": {"furthest_move": "In by 0.41 Å", "bonds_broken": "1 In–O", "bonds_made": "1 Ga–O"}, "atoms_within_3.5_Å_xyz": "H 0.00 0.00 0.00; Ga 1.14 -0.45 -1.12; In -0.89 1.74 -0.36; O 0.64 1.60 -1.89; O 1.38 -2.29 -0.19; O -1.68 -2.10 -0.75; O -0.17 1.14 2.58; In 0.66 -0.86 2.71; O 2.89 -0.03 -0.81; O 0.60 -1.49 -2.60; O -0.65 -2.31 2.00; O -2.66 1.71 0.65; O 0.37 3.24 0.54; O 2.46 0.39 2.23; Ga -1.30 -1.82 -2.52", "H's_wavenumbers_cm⁻¹": [1491, 1110, 554], "formation_energy_eV": {"r²SCAN": 2.87, "HSE06": 2.81, "DD-PBE0": 3.16, "HISS": 3.37, "HSE06, relaxed": 2.85}, "of_which_the_images'_correction_in_r²SCAN_eV": 0.1, "a_lower_form_one_hop_away": {"hop": "from H on metal to a hydroxyl", "barrier_in_r²SCAN_eV": 1.17, "formation_energy_eV": {"r²SCAN": 1.91, "HSE06": 1.71, "DD-PBE0": 2.06, "HISS": 2.28, "HSE06, relaxed": 1.77}}, "to_add_for_a_free_energy_eV": {"note": "Those two gases can't be in equilibrium together. In H₂, water sets a far lower potential for O, which wasn't calculated."}}, {"charge": "0", "starting_structures": "6, of which 4 gave electrons to the conduction band", "hydrogen_is": "H on metal", "hydrogen": [{"nearest_O_Å": 2.274, "its_metals": "Zn at 1.75 Å (3 O), In at 1.85 Å (3 O)", "Bader_charge_e": -0.34}], "trapped_electrons": {"of_the_highest_filled_level": "Ga with 3 O has 19% (and gains 0.36 e), In with 3 O has 13% (and gains 0.47 e), Zn with 3 O has 4% (and gains 0.04 e)", "closest_of_those_metals": "Ga–In at 3.03 Å, against 3.04 in the perfect film"}, "from_the_chosen_site_Å": 2.16, "film's_change": {"furthest_move": "Zn by 0.83 Å", "move_over_0.5_Å": "1 Zn, 5 O and 2 In", "bonds_broken": "4 In–O, 1 Ga–O and 2 Zn–O", "bonds_made": "3 In–O and 1 Zn–O"}, "trapped_electrons'_Kohn–Sham_level_eV": {"r²SCAN": -0.27, "HSE06": -0.82, "DD-PBE0": -1.55, "HISS": -1.4, "HSE06, relaxed": -0.81}, "formation_energy_eV": {"r²SCAN": 4.74, "HSE06": 4.54, "DD-PBE0": 4.56, "HISS": 4.73, "HSE06, relaxed": 4.5}}, {"charge": "−1", "starting_structures": "66, of which 41 gave electrons to the conduction band, 2 trapped their charge elsewhere in the film and 3 went to another place or bonding", "hydrogen_is": "H on metal", "hydrogen": [{"nearest_O_Å": 2.435, "its_metals": "Zn at 1.61 Å (3 O), In at 2.03 Å (3 O)", "Bader_charge_e": -0.44}], "trapped_electrons": {"of_the_highest_filled_level": "Ga with 3 O has 13% (and gains 0.52 e), In with 3 O has 12% (and gains 0.70 e), Zn with 3 O has 6% (and gains 0.10 e)", "closest_of_those_metals": "Ga–In at 2.71 Å, against 3.04 in the perfect film"}, "from_the_chosen_site_Å": 2.69, "film's_change": {"furthest_move": "Zn by 0.84 Å", "move_over_0.5_Å": "1 Zn, 2 In and 5 O", "bonds_broken": "5 In–O, 1 Ga–O and 3 Zn–O", "bonds_made": "3 In–O and 1 Zn–O"}, "atoms_within_3.5_Å_xyz": "H 0.00 0.00 0.00; Zn 0.05 -1.19 1.09; In 1.62 1.23 -0.04; Zn -1.39 1.27 1.52; O 0.01 2.34 0.67; O 0.80 -2.04 -1.21; O -0.18 0.05 2.74; O -2.84 0.20 0.74; O -1.44 -2.46 0.80; O 1.71 -2.09 1.55; O -2.09 -1.65 -1.65; Ga -0.86 -2.95 -0.98; In -2.99 0.29 -1.27; O 2.34 1.15 2.11", "H's_wavenumbers_cm⁻¹": [1568, 869, 694], "trapped_electrons'_Kohn–Sham_level_eV": {"r²SCAN": -0.36, "HSE06": -1.02, "DD-PBE0": -1.76, "HISS": -1.62, "HSE06, relaxed": -1.09}, "formation_energy_eV": {"r²SCAN": 4.68, "HSE06": 4.19, "DD-PBE0": 3.85, "HISS": 3.91, "HSE06, relaxed": 4.13}, "of_which_the_images'_correction_in_r²SCAN_eV": 0.09, "to_add_for_a_free_energy_eV": {"note": "Those two gases can't be in equilibrium together. In H₂, water sets a far lower potential for O, which wasn't calculated."}}], "level_(+1/−1)_from_the_conduction_edge_eV": {"r²SCAN": 0.9, "HSE06": 0.69, "DD-PBE0": 0.35, "HISS": 0.27, "HSE06, relaxed": 0.64}, "that_level_with_the_lower_forms_one_hop_away_eV": {"r²SCAN": 1.39, "HSE06": 1.24, "DD-PBE0": 0.9, "HISS": 0.81, "HSE06, relaxed": 1.18}, "stable_charge_at_the_conduction_edge,_before_any_hop": {"r²SCAN": "+1", "HSE06": "+1", "DD-PBE0": "+1", "HISS": "+1", "HSE06, relaxed": "+1"}, "those_methods_agree_on_it": true, "formation_energy_of_this_site's_vacancy_with_no_H,_before_any_settling_elsewhere,_by_charge_eV": {"+2": {"r²SCAN": 2.92, "HSE06": 2.93, "DD-PBE0": 3.62, "HISS": 3.81, "HSE06, relaxed": 2.96}, "0": {"r²SCAN": 3.18, "HSE06": 2.79, "DD-PBE0": 2.79, "HISS": 2.85, "HSE06, relaxed": 2.79}}, "energy_of_filling_it_from_H₂,_for_each_H,_with_electrons_at_the_conduction_edge_eV": {"from charge 0 to +1": {"r²SCAN": -0.31, "HSE06": 0.02, "DD-PBE0": 0.37, "HISS": 0.52, "HSE06, relaxed": 0.06}, "from charge +2 to +1": {"r²SCAN": -0.05, "HSE06": -0.12, "DD-PBE0": -0.46, "HISS": -0.44, "HSE06, relaxed": -0.12}}, "notes": ["At charge 0, in r²SCAN, the highest filled level lies over the conduction edge or within 0.6 eV of it, so in a larger cell the band may take its electrons.", "At charge −1, the film doesn't go back once the defect is undone, but in r²SCAN stays 0.06 eV over where it began."], "note_on_the_runs": "A run of rough relaxations has up to four, with the time of all and the steps of the longest.", "run_times": ["rough r²SCAN relaxations of a search, in our DFT code, 13 runs (168 atoms): 50 to 355 s each on 8 vCPUs (AMD EPYC, Intel Xeon).", "relaxations with a learned potential, and not DFT, 2 runs (168 atoms): 7 to 9 s each on one shared H100.", "rough r²SCAN relaxations of a search, in our DFT code, 29 runs (168 atoms): 164 to 1,660 s each on 4 vCPUs (AMD EPYC, Intel Xeon).", "r²SCAN relaxation and single point, in our DFT code, 4 runs (168 atoms): 244 to 767 s each on 8 vCPUs (AMD EPYC, Intel Xeon).", "single points in HSE06, DD-PBE0, HISS, with the search for lower states, in our DFT code, 2 runs (168 atoms): 40 to 53 s each on one H200.", "HSE06 relaxation and single point, in our DFT code, 2 runs (168 atoms): 28 to 31 s each on one H200.", "r²SCAN force constants by finite differences, in our DFT code, 3 runs (168 atoms): 247 to 604 s each on 8 vCPUs (AMD EPYC, Intel Xeon).", "single points in HSE06, DD-PBE0, HISS, with the search for lower states, in our DFT code, 2 runs (168 atoms): 43 to 152 s each on one H100.", "HSE06 relaxation and single point, in our DFT code, 2 runs (168 atoms): 25 to 68 s each on one H100.", "the molecule O₂ in each method, in our DFT code (2 atoms): 46 s on one H200.", "the molecule H₂ in each method, in our DFT code (2 atoms): 46 s on one H200.", "r²SCAN relaxation and single point, in our DFT code (168 atoms): 13 s on one H200.", "single points in r²SCAN, HSE06, DD-PBE0, HISS, with the search for lower states, in our DFT code (168 atoms): 127 s on one H200.", "single points in HSE06, with the search for lower states, in our DFT code (168 atoms): 43 s on one H200."]}